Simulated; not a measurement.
{"property": "capture of carriers at a defect's level", "host": "monoclinic HfO₂", "formula": "HfO2", "space_group": "P2_1/c", "defect": "Sc on a site of Hf next to Ti on a site of Hf", "symbol": "Sc_Hf–Ti_Hf", "level": "(0/-1)", "series": ["Capture at the levels of Sc_Hf–Ti_Hf in monoclinic HfO₂", "Capture at the (0/-1) level of Sc_Hf in monoclinic HfO₂, alone and with a neighbouring defect", "Capture at the (0/-1) level of Ti_Hf in monoclinic HfO₂, alone and with a neighbouring defect"], "method": "Every value is calculated by DFT, and not measured, in our plane-wave PAW DFT code. Each is under its method's name: the screened hybrid HSE06; DD-r²SCAN, which is r²SCAN with a share of 1/ε∞ = 0.22 of unscreened exact exchange; the middle-range hybrid HISS; or plain r²SCAN, whose gap is too narrow. The cell has 144 sites, on r²SCAN's lattice, with one mean-value k-point and smooth cutoffs centred on 510 eV (HSE06 and HISS) and 540 eV (DD-r²SCAN and r²SCAN). Each charge's start came from a search of many sites, shapes and spins in r²SCAN and HSE06, on an earlier build. HSE06 relaxed those starts. To find two states that a downhill path joins, one charge's structure is then given the other charge and relaxed. Each method relaxed both states at those spins, and followed each along the line through the minima, with closed shells kept unpolarised. Lower electronic states were searched for at both minima's structures, and not at the other points. The points take a looser SCF tolerance than the default, which moved a test's energy by under 0.2 meV. Where the carrier leaves its orbital on the defect, the difference of the two curves is extended as a straight line. Levels have Kumagai and Oba's correction (Phys. Rev. B 89, 195205), and count from that method's own band edges. The ions beyond the cell are added, as a second vibration that a point charge displaces, to the relaxation energies, Huang–Rhys factors, light, barriers and cross-sections. Cross-sections follow Alkauskas, Yan and Van de Walle (Phys. Rev. B 90, 075202), on each method's anharmonic curves. All take HSE06's electron–phonon coupling with the bands within 26 meV of the edge, uncorrected for the cell's charge, and a point charge's Sommerfeld factor at HSE06's harmonic mean mass. That analysis is by our own code. There is no spin–orbit coupling, dispersion term, vibrational entropy or narrowing of the gap by vibrations.", "lab_check": {"result": "This kind missed most of the marks that were set before it was compared with measurements. Only its levels passed. The figures are HSE06's, mostly for Si, Ge and GaN, and no gate oxide or silicon nitride was checked.", "levels": "Passed in HSE06 and DD-r²SCAN, and missed in the other two. 55 of 57 were found, and missed by 0.13 eV on average (10% of the gap), and by up to 0.67. DD-r²SCAN's missed by 0.13, HISS's by 0.18 and r²SCAN's by 0.28. Differences within a host missed by 0.14 eV, which is 90% of their mean size, though those over 0.2 eV had the right sign in 93% of pairs. The only three in oxides (Ga₂O₃ and ZnO) were all about 0.4 eV too shallow (34 to 71% of their depth). HSE06's gaps of GaN and AlN are 8% too narrow, and the other hybrids' 5 to 16% too wide. Oxides' gaps may be further off.", "relaxation_energies": "Missed. 20 were too large by 0.17 eV on average (53% of the measured mean), as an offset and not a factor, and the other hybrids' were larger still. In GaN about 0.07 eV of that comes from how the measured ones are defined. Changes within a host were good to 28%, and those over 0.1 eV had the right sign in 96% of pairs. Ten phonon energies were 37% too low, largely as they leave out the ions beyond the cell.", "light": "Missed. All 16 energies were too low, by 0.45 eV on average (17%; DD-r²SCAN's missed by 12% and HISS's by 11%) and by up to 1.3 in ZnO, though changes over 0.2 eV within a host all had the right sign. Ten widths in GaN were within 11% on average, but their order was unreliable.", "cross_sections": "Missed badly. 30 of 44 got a value. The 16 that release under three times their relaxation energy were off by a median factor of 10, and by up to 10⁵. The other 14 were off by a median factor of about 6,000, and by up to 10¹⁰ or more, nearly all too low, as were all 7 at attractive centres.", "barriers": "Missed. The cross-sections' own had a value for only 11, which missed by 0.02 eV on average, or as much as their size. Of the 16 classical barriers on the curves, 8 were under 0.1 eV, and the rest were 0.12 to 2.3 eV. So a high barrier or a small cross-section here doesn't show that the real capture is slow."}, "known_error": "A random sample, of 69 levels of 25 defects, was repeated in HSE06 in a cell about twice as large, at one k-point. In gaps over 2 eV the levels moved by 0.3% of the gap on average, the relaxation energies by 1.5% of their mean and the barriers by 5% of theirs. In narrower gaps those were 1.3%, 7% and 27%, the last mostly in a few cases. Cross-sections typically moved under twofold, but at worst by over 10⁵ (in Ge). By the later, fuller set of those repeats, about one in nine distances between the minima, and one in seven Huang–Rhys factors, moved by 10% or more. Searching 26 crossings in all coordinates changed their barriers by about 20% of their mean, and lowered 5 by over 0.1 eV. In a small cell, VASP's HSE06 repeated 172 sums of the two relaxation energies to 0.3% of their mean in the wider gaps, and to 0.5% in the narrower. In one more it ended in another electronic state, and was 55% higher. A barrier that rests on an extended curve is rough. Searching 61 defects again, with three times the random moves, found a lower state at 7 of their 183 stable charges (4%).", "definitions": "Q is the mass-weighted distance along the straight line from the higher charge's minimum (x = 0) to the lower's (x = 1). A charge's relaxation energy is its energy at the other's structure above its own minimum. Its phonon energy is from the cell's curvature along Q about that minimum, and its Huang–Rhys factor counts the phonons in its relaxation. A barrier on the curves is the least classical energy at which the two states meet, with the carrier at its band's edge. Tunnelling or a crossing off the line can make a real activation energy far lower, and a repulsive centre's field adds to it. Marcus's is (released − λ)²/4λ, for the mean relaxation energy λ, where the two are within twofold. A capture is inverted if it releases more than the final charge's relaxation energy. Light's energies are vertical ones, between the level and that band's edge. They're given where they lie in the gap and both charges keep the carrier on the defect, and don't show that it glows. A width is at half height, for a Gaussian. It takes one vibration along the line for all those in the cell, and so is narrower than they would give wherever soft and stiff ones both take part. A cross-section is for direct capture by many phonons alone, into one final structure, and is the coefficient over √(3kT/m), with the density-of-states mass. It leaves out capture through excited or hydrogen-like states, other vibrations, Auger capture and light, so a real one can be far larger. The carrier is taken to be in its band, though many oxides trap holes by themselves. A host's atom between the sites, with an empty site beside it, has sometimes just swung aside by about 1 Å, with its bonds whole. A small v is a vacancy.", "notes_with_values_in_HSE06_unless_they_name_another_method": ["In this host HSE06 traps a hole with no defect, about 0.11 eV from its band's edge. So a defect binds one only by as much as its level is deeper than that.", "Some of these results are doubtful; see the notes after them."], "band_gap_eV": {"HSE06": 5.72, "DD-r²SCAN": 6.58, "HISS": 6.58, "r²SCAN": 4.59}, "level_above_valence_band_eV": {"HSE06": 0.54, "DD-r²SCAN": 1.03, "HISS": 1.08}, "distance_between_the_minima_u½Å": {"HSE06": 3.02, "DD-r²SCAN": 3.15, "HISS": 3.25}, "longest_move_of_an_atom_Å": {"HSE06": 0.15, "DD-r²SCAN": 0.16, "HISS": 0.16}, "part_of_each_relaxation_energy_from_ions_beyond_the_cell_eV": 0.28, "states": [{"charge": 0, "net_spin_μB": 1, "structure_in_HSE06": "One Sc lies on a 7-fold site of Hf, with 7 O at 2.11 to 2.31 Å. One Ti lies on a 7-fold site of Hf, with 7 O at 1.82 to 2.35 Å. Those two atoms are 3.77 Å apart.", "relaxation_is_a_rough_one_from_an_extended_curve_in": "HSE06, DD-r²SCAN and HISS", "relaxation_energy_eV": {"HSE06": 1.05, "DD-r²SCAN": 1.11, "HISS": 1.37}, "phonon_energy_meV": {"HSE06": 28, "DD-r²SCAN": 29, "HISS": 30}, "Huang_Rhys_factor": {"HSE06": 31.0, "DD-r²SCAN": 32.0, "HISS": 40.0}}, {"charge": -1, "net_spin_μB": 0, "structure_in_HSE06": "One Sc lies on a 7-fold site of Hf, with 7 O at 2.05 to 2.30 Å. One Ti lies on a 7-fold site of Hf, with 7 O at 1.81 to 2.37 Å. Those two atoms are 3.78 Å apart.", "relaxation_energy_eV": {"HSE06": 1.3, "DD-r²SCAN": 1.39, "HISS": 1.48}, "phonon_energy_meV": {"HSE06": 31, "DD-r²SCAN": 31, "HISS": 32}, "Huang_Rhys_factor": {"HSE06": 36.0, "DD-r²SCAN": 39.0, "HISS": 41.0}}], "electron_capture": {"reaction": "Sc_Hf–Ti_Hf(0) + e⁻ → Sc_Hf–Ti_Hf(-1)", "centre": "neutral", "energy_released_eV": {"HSE06": 5.17, "DD-r²SCAN": 5.55, "HISS": 5.5}, "barrier_on_the_curves_eV": {"HSE06": "over 2.5", "DD-r²SCAN": "over 2.5", "HISS": "over 2.5"}, "Marcus's_barrier_eV": {"HSE06": "over 2.5", "DD-r²SCAN": "over 2.5", "HISS": "over 2.5"}, "emitted_light_eV": {"HSE06": 3.87, "DD-r²SCAN": 4.16, "HISS": 4.02}, "its_width_at_0_K_eV": {"HSE06": 0.56, "DD-r²SCAN": 0.56, "HISS": 0.57}, "doubts_on_the_cross_section": "In HSE06 the capture releases over three times its relaxation energy, where one vibration gives far too little, and other routes usually take over.", "direct_multiphonon_cross_section_at_300_K_cm²": {"HSE06": "under 1e-24", "DD-r²SCAN": "under 1e-24", "HISS": "under 1e-24"}, "in_HSE06": {"coupling_eV_per_u½Å": 0.0072, "coupling_taken_at": "Sc_Hf–Ti_Hf(0)", "Sommerfeld_factor_at_300_K": 1.0}}, "hole_capture": {"reaction": "Sc_Hf–Ti_Hf(-1) + h⁺ → Sc_Hf–Ti_Hf(0)", "centre": "attractive", "energy_released_eV": {"HSE06": 0.54, "DD-r²SCAN": 1.03, "HISS": 1.08}, "barrier_rests_on_an_extended_curve_in": "HSE06, DD-r²SCAN and HISS", "barrier_on_the_curves_eV": {"HSE06": 0.07, "DD-r²SCAN": 0.0, "HISS": 0.02}, "Marcus's_barrier_eV": {"HSE06": 0.08, "DD-r²SCAN": 0.01, "HISS": 0.02}, "absorbed_light_that_frees_the_carrier_eV": {"HSE06": 1.84, "DD-r²SCAN": 2.42, "HISS": 2.55}, "doubts_on_the_cross_section": "A value over 1.4e-14 cm² passes what s-wave scattering allows at 300 K, so it only shows that the capture is very fast.", "direct_multiphonon_cross_section_at_300_K_cm²": {"HSE06": 1.9e-13, "DD-r²SCAN": 2.5e-12, "HISS": 1.2e-12}, "its_range_among_the_hybrids_in_decades": 1.1, "in_HSE06": {"coupling_eV_per_u½Å": 0.067, "coupling_taken_at": "Sc_Hf–Ti_Hf(0)", "Sommerfeld_factor_at_300_K": 15.0, "coefficient_at_300_K_cm³_per_s": 1.3e-06, "cross_section_cm²": {"150 K": 1.9e-13, "450 K": 1.9e-13}, "its_activation_energy_near_300_K_eV": 0.0}}, "agreement_between_methods": {"the_level_lies": {"in the gap's lower half": "HSE06, DD-r²SCAN and HISS"}, "the_lower_barrier_on_the_curves_is": {"the hole's": "HSE06, DD-r²SCAN and HISS"}, "the_electron's_capture_is": {"inverted": "HSE06, DD-r²SCAN and HISS"}, "the_hole's_capture_is": {"not inverted": "HSE06, DD-r²SCAN and HISS"}, "range_of_λ_among_the_hybrids_as_percent_of_its_mean": 19}, "atoms_in_HSE06": {"orbital_that_takes_the_carrier": "By Löwdin's projections at x = 0.5 and one k-point, which can make like atoms differ, it has 56% on O10 (mostly p), 9% on O13 (mostly p), 7% on O4 (mostly p) and 5% on O14 (mostly p), and 6% on the half of the atoms that is furthest from the defect.", "bonds_and_near_distances_that_change_most_Å_from_0_to_-1": ["O10–Sc1 2.180 → 2.049", "Hf1–O10 2.232 → 2.101", "O8–Sc1 2.144 → 2.273", "Hf2–O10 2.151 → 2.023", "Hf2–O16 2.082 → 2.173", "Hf2–O15 2.182 → 2.274"], "columns": "atom | place at x = 0, in Å from the defect's middle | move to x = 1, in Å | moments at x = 0 and 1, in μB | Bader charges likewise", "nearest_atoms": ["Sc1 | -1.42 1.21 0.25 | 0.08 0.11 -0.04 | 0.01 0.00 | 2.19 2.18", "Ti1 | 1.42 -1.21 -0.25 | 0.01 0.01 0.01 | 0.00 0.00 | 2.42 2.41", "O1 | 0.42 0.12 0.46 | 0.02 0.01 0.00 | 0.01 0.00 | -1.24 -1.24", "O2 | -0.11 -2.33 -0.50 | 0.01 0.00 0.00 | 0.00 0.00 | -1.29 -1.30", "O3 | 0.81 -0.63 -2.06 | 0.00 0.00 0.00 | 0.00 0.00 | -1.31 -1.31", "O4 | -0.55 2.03 1.99 | -0.03 -0.06 0.09 | 0.05 0.00 | -1.34 -1.36", "O5 | -2.03 -0.18 -1.21 | 0.02 0.02 -0.01 | 0.00 0.00 | -1.40 -1.41", "O6 | 2.16 -2.65 1.12 | 0.00 -0.01 0.00 | 0.00 0.00 | -1.38 -1.39", "O7 | 3.04 -0.18 -1.17 | 0.00 -0.01 0.01 | 0.00 0.00 | -1.39 -1.39", "O8 | -2.47 -0.25 1.42 | 0.00 0.00 -0.01 | 0.00 0.00 | -1.40 -1.40", "O9 | -2.94 2.43 1.20 | 0.01 0.02 0.00 | 0.00 0.00 | -1.41 -1.41", "O10 | -0.07 2.72 -0.56 | -0.09 0.10 0.03 | 0.75 0.00 | -0.86 -1.36", "O11 | -2.46 2.40 -1.44 | -0.05 0.00 -0.01 | 0.00 0.00 | -1.41 -1.41", "O12 | 2.63 -2.83 -1.45 | 0.01 -0.01 0.00 | 0.00 0.00 | -1.39 -1.39", "Hf1 | -0.96 3.53 -2.44 | 0.04 -0.06 0.06 | 0.00 0.00 | 2.77 2.77", "O13 | 0.24 1.98 -3.03 | 0.01 -0.01 -0.09 | 0.08 0.00 | -1.32 -1.36", "Hf2 | 1.65 3.96 -0.23 | -0.13 -0.06 -0.01 | 0.01 0.00 | 2.76 2.76", "O14 | 0.34 5.33 0.50 | 0.03 0.10 -0.01 | 0.03 0.00 | -1.35 -1.36", "O15 | 2.69 4.97 1.40 | -0.02 -0.01 0.01 | 0.00 0.00 | -1.41 -1.41", "O16 | 3.13 5.05 -1.21 | -0.03 -0.02 0.00 | 0.00 0.00 | -1.40 -1.41"]}, "curves_in_HSE06": {"columns": "x | Q in u½Å | the cell's energy in eV above its own minimum, of Sc_Hf–Ti_Hf(0) | of Sc_Hf–Ti_Hf(-1). Brackets mark a point that the curve leaves out, as one charge's electrons are changing their state there or before it, and a dash one that wasn't obtained.", "points": ["-1.70 | -5.13 | 2.602 | 6.851", "-1.25 | -3.78 | 1.402 | 4.863", "-0.83 | -2.50 | 0.605 | 3.262", "-0.42 | -1.28 | 0.155 | 2.014", "0.00 | 0.00 | 0.000 | 1.016", "0.25 | 0.76 | 0.050 | 0.579", "0.50 | 1.51 | 0.185 | 0.261", "0.75 | 2.27 | (0.345) | 0.066", "1.00 | 3.02 | (0.403) | 0.000", "1.37 | 4.12 | (0.547) | 0.146", "1.74 | 5.25 | (0.984) | 0.608", "2.11 | 6.38 | (1.755) | 1.408", "2.50 | 7.54 | (2.923) | 2.608"]}, "host_crystal": {"primitive_cell_Å": ["5.1136 0.0000 -0.0068", "0.0000 5.1816 0.0000", "-0.8647 0.0000 5.2237"], "supercell_matrix": [[-1, 2, -1], [1, 2, 1], [2, -1, -1]], "nearest_image_Å": 12.4, "means_over_directions_in_r²SCAN": {"optical_permittivity": 4.55, "static_permittivity": 17.6, "mean_longitudinal_optical_phonon_meV": 83}, "masses_of_one_band_and_valley_in_HSE06": {"electron": {"density_of_states": 1.6, "harmonic_mean": 1.3}, "hole": {"density_of_states": 3.1, "harmonic_mean": 2.7}}}, "notes_on_the_results": {"notes_with_values_in_HSE06_unless_they_name_another_method": ["The search for starts, in HSE06 or r²SCAN, met a state well under its own lowest Sc_Hf–Ti_Hf(0), at this charge or another, in which the host had rearranged further or another defect had formed. That state wasn't taken as a start.", "In r²SCAN a carrier spread over the cell on relaxing, so there are no values.", "With no defect, this host traps two holes in HSE06 as an O–O bond, and this level is little deeper than that, if at all. "]}, "run_times": ["HSE06 relaxation and search for lower electronic states in our DFT code, 3 runs (144 atoms): 37 to 41 s each on one H100.", "HSE06 in our DFT code: both charges' relaxations, the points of both curves, and the searches for lower electronic states (144 atoms): 276 s on one H100.", "HSE06 relaxation of the perfect supercell, and band edges in the primitive cell, in our DFT code (144 atoms): 19 s on one H200.", "HSE06 electron–phonon couplings with the band edges in our DFT code (144 atoms): 133 s on one H100.", "DD-r²SCAN in our DFT code: both charges' relaxations, the points of both curves, and the searches for lower electronic states (144 atoms): 396 s on one H100.", "DD-r²SCAN relaxation of the perfect supercell, and band edges in the primitive cell, in our DFT code (144 atoms): 17 s on one H200.", "HISS in our DFT code: both charges' relaxations, the points of both curves, and the searches for lower electronic states (144 atoms): 392 s on one H100.", "HISS relaxation of the perfect supercell, and band edges in the primitive cell, in our DFT code (144 atoms): 49 s on one H200.", "r²SCAN in our DFT code: both charges' relaxations, the points of both curves, and the searches for lower electronic states (144 atoms): 1,299 s on 32 vCPUs (AMD EPYC 9755).", "r²SCAN relaxation of the perfect supercell, and band edges in the primitive cell, in our DFT code (144 atoms): 20 s on 32 vCPUs (AMD EPYC)."]}